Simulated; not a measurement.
{"formula": "Gd2Ru2O7", "space_group": "Fd-3m", "property": "relaxed structure and formation energy", "method": {"name": "r²SCAN", "program": "dft", "known_error": "On oxides and halides in our tests, it missed measured formation enthalpies by 0.07 eV per atom and volumes by 1% on average. Its competing phases and elements may have used one too. Put on one zero, their energies agreed within 0.13 meV per atom in nine of ten, but about one magnetic run in fifty ended in another state."}, "notes": ["A learned potential took the relaxation's first steps, and DFT finished it. No distortion of lower symmetry was looked for, except any that an order of spins or orbitals brings, so the crystal may be unstable against one.", "The hull is built from a list of measured and predicted phases of these elements, in the same method. Most of those were relaxed by a learned potential and then loosely by DFT, which in a few left the potential's cell as it was.", "In our tests the cohesive energies of 22 transition metals missed by 0.4 eV per atom on average, and a compound carries its elements' errors in proportion.", "A label such as O1 counts that element's sites, in the structure's order.", "The formation energy is relative to ferromagnetic hcp Gd, hcp Ru and O₂ molecules.", "Our list of phases has no other structure of this formula, so none was compared.", "Its gap is called direct or indirect in the zone of the magnetic cell, which is twice as large as the crystal's primitive cell and folds its bands.", "The calculation leaves out spin–orbit coupling, which is strong on Ru, and can change or remove the moments, and with them the order and any gap.", "r²SCAN can choose the wrong magnetic order, or give one to a crystal that really has none."], "caution": "Some of these results are doubtful; see the notes after them.", "structure": {"origin_choice": 2, "cell": {"a": 10.233}, "sites": [["Gd", "16c", 0, 0, 0], ["Ru", "16d", 0.5, 0.5, 0.5], ["O", "8a", 0.125, 0.125, 0.125], ["O", "48f", 0.416, 0.125, 0.125]], "relaxed_in": "r²SCAN", "before_relaxation": {"source": "a calculated one from the Materials Project", "space_group": "Fd-3m", "origin_choice": 2, "cell": {"a": 10.239}, "sites": [["Gd", "16c", 0, 0, 0], ["Ru", "16d", 0.5, 0.5, 0.5], ["O", "8a", 0.125, 0.125, 0.125], ["O", "48f", 0.4159, 0.125, 0.125]]}}, "values": {"formation_energy_eV_per_atom": -2.395, "energy_above_hull_meV_per_atom": 0, "cohesive_energy_eV_per_atom": 6.08, "band_gap_eV": 0.13, "gap_is_direct": false, "least_direct_gap_eV": 0.33, "density_g_per_cm3": 7.79, "volume_Å3_per_atom": 12.18, "magnetic_order": "antiferromagnetic", "kind_of_order_is_decided_in_this_method": false, "net_moment_μB_per_formula_unit": 0.0, "dimensions_of_bonding": 3, "is_polar": false, "nearest_neighbours_Å": {"Ru–O": 2.0, "Gd–O": 2.22}, "neighbours": {"Gd": "8 O (2 at 2.22 and 6 at 2.48 Å, the nearest two 180° apart)", "Ru": "6 O at 2.00 Å [RuO₆ octahedron, angles 82 to 98°]", "O1": "4 Gd at 2.22 Å", "O2": "2 Ru at 2.00 Å (129° apart) and 2 Gd at 2.48 Å"}, "shortest_distances_of_other_pairs_Å": {"Gd–Gd": 3.62, "Gd–Ru": 3.62, "Ru–Ru": 3.62}, "lowest_mixture_of_other_formulas": [{"formula": "Gd5Ru2O12", "space_group": "C2/m", "share_of_atoms": 0.691, "formation_energy_eV_per_atom": -2.926, "structure_is_by_analogy": true}, {"formula": "RuO2", "space_group": "P4_2/mnm", "share_of_atoms": 0.3, "formation_energy_eV_per_atom": -1.193, "structure_is_from": "the Materials Project"}, {"formula": "Ru", "share_of_atoms": 0.009}], "energy_above_that_mixture_meV_per_atom": -15}, "measured": ["The measured Néel temperature of its Ru atoms is 114 K, by bulk magnetic measurements (Swiatkowska and co-authors)."], "notes_on_the_results": {"notes": ["Through its 8 O, Gd shares edges with 6 Gd and 6 Ru. Through its 6 O, Ru shares edges with 6 Gd, and corners with 6 Ru (Ru–O–Ru 129°).", "The relaxed crystal is itself among the listed phases, one from the Materials Project, and the Materials Project or the COD lists a sample in its space group.", "The magnetic order is undecided, since the states that were compared may fill their orbitals differently.", "In its magnetic order, a distortion shifts atoms by up to 0.02 Å, which is averaged out in the structure that is given. Before that averaging, Gd has 8 O at 2.22 to 2.50 Å.", "Without a U, the gap in r²SCAN of a compound with moments on an open d shell can be several times too narrow."]}, "run_times": {"relaxation_and_ground_state": ["r²SCAN single point, 5 runs (22 atoms, spin-polarised): from 13 s (4×4×4 k-mesh) to 27 s (7×7×7 k-mesh) on 4 vCPUs (AMD EPYC), summing to 82 s.", "r²SCAN single point, 27 runs (spin-polarised): from 9 s (22 atoms, 5×5×5 k-mesh, light settings) to 63 s (44 atoms, 216 k-points) on 16 vCPUs (AMD EPYC), summing to 8.8 min.", "r²SCAN relaxation (22 atoms, 5×5×5 k-mesh, spin-polarised, 6 steps): 34 s on 4 vCPUs (Intel Xeon).", "r²SCAN relaxation, 3 runs (spin-polarised, 5 steps): from 30 s (22 atoms, 5×5×5 k-mesh) to 38 s (44 atoms, 36 k-points) on 16 vCPUs (AMD EPYC), summing to 1.7 min.", "r²SCAN single point with band energies, 2 runs (44 atoms, 216 k-points, spin-polarised): 78 s (bands at 8 k-points) and 98 s (bands at 48 k-points) on 16 vCPUs (AMD EPYC).", "Together these used 3.7 vCPU-hours."]}}